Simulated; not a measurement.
{"formula": "K3Mo10O30", "space_group": "C2/m", "property": "relaxed structure and ground state", "method": {"name": "r²SCAN+U (U = 2.7 eV on Mo)", "program": "dft", "in_general": "The crystal is relaxed with density functional theory in a plane-wave PAW code, using r²SCAN+U, with spin. That is r²SCAN, a meta-GGA functional, with Dudarev's U of 1.4 eV on Ti, 1 eV on V, 1 eV on Cr, 1.7 eV on Mn, 2.5 eV on Fe, 2.3 eV on Co, 2.4 eV on Ni, 2.7 eV on Mo and 3 eV on W. DFT starts from a learned potential's guess (PET-MAD or PET-OMat) where that lies near the starting structure, and from the starting structure too where the guess goes far. A few collinear magnetic orders are tried wherever a moment survives, and the relaxation keeps the starting symmetry unless such an order, or an order of the orbitals, lowers it. All this is at 0 K, for perfectly ordered crystals, without zero-point energy, spin–orbit coupling or long-range dispersion forces. Each U acts on the metal's d orbitals, made orthogonal to its neighbours' orbitals. Shinagawa et al. fitted the values to oxides' enthalpies and cathodes' voltages (2026, arXiv:2611.35542), and we refitted V's and Fe's to measured enthalpies, since theirs act on other orbitals and are too strong on these. With a U the d electrons can settle in several states. So where a magnetic ion's electrons have a choice of orbitals, or a magnet has little or no gap, the DFT code searches for the lowest state within the cell. Where its orbitals have less symmetry than the crystal, the atoms are free to follow. Bonding puts some charge into orbitals that are formally empty, most often under 0.4 of an electron for each orbital and spin, but up to about 0.75 in those that point at the anions around trivalent or tetravalent Mn or Ni. So a d shell's printed occupations add up to more than its ion's count, by about 0.3 for a divalent ion in an oxide, 1 for a trivalent one, 2 for a tetravalent one, and 2 to 4.5 where it is formally empty.", "caveats": ["The reference energies of O₂, F₂, Cl₂ and each metal with a U, and most values of U, were fitted to measured formation enthalpies, which may have included this crystal's."]}, "caution": "Some of these results are doubtful; see the notes after them.", "structure": {"cell": {"a": 18.5, "b": 7.549, "c": 10.012, "beta": 118.8}, "sites": [["K", "2a", 0, 0, 0], ["K", "4i", 0.3167, 0, 0.7764], ["Mo", "4i", 0.274, 0, 0.3274], ["Mo", "8j", 0.0792, 0.244, 0.4568], ["Mo", "8j", 0.1383, 0.2509, 0.8464], ["O", "4e", 0.25, 0.25, 0], ["O", "4i", 0.0784, 0, 0.4889], ["O", "4i", 0.141, 0, 0.8291], ["O", "4i", 0.182, 0, 0.1634], ["O", "4i", 0.2499, 0, 0.472], ["O", "4i", 0.3439, 0, 0.1876], ["O", "4i", 0.4103, 0, 0.5069], ["O", "8j", 0.0391, 0.2567, 0.6462], ["O", "8j", 0.0899, 0.281, 0.9506], ["O", "8j", 0.0988, 0.2425, 0.3087], ["O", "8j", 0.1857, 0.2583, 0.6595]], "relaxed_in": "r²SCAN+U (U = 2.7 eV on Mo)", "starting_structure": "a measured one from the Crystallography Open Database", "before_relaxation": {"space_group": "C2/m", "cell": {"a": 18.255, "b": 7.564, "c": 9.894, "beta": 117.6}, "sites": [["K", "2a", 0, 0, 0], ["K", "4i", 0.3118, 0, 0.7803], ["Mo", "4i", 0.2741, 0, 0.3264], ["Mo", "8j", 0.0795, 0.2446, 0.4572], ["Mo", "8j", 0.1385, 0.2501, 0.8463], ["O", "4e", 0.25, 0.25, 0], ["O", "4i", 0.0801, 0, 0.4891], ["O", "4i", 0.1412, 0, 0.8305], ["O", "4i", 0.1809, 0, 0.1633], ["O", "4i", 0.2502, 0, 0.474], ["O", "4i", 0.3437, 0, 0.187], ["O", "4i", 0.4109, 0, 0.5067], ["O", "8j", 0.0379, 0.254, 0.6459], ["O", "8j", 0.0884, 0.2821, 0.9508], ["O", "8j", 0.1014, 0.2444, 0.3085], ["O", "8j", 0.1853, 0.2578, 0.661]]}}, "values": {"volume_Å3_per_atom": 14.25, "density_g_per_cm3": 4.22, "formation_energy_eV_per_atom": -2.006, "band_gap_eV": 0.0, "magnetic_order": "ferromagnetic", "net_spin_moment_μB_per_formula_unit": 1.0, "largest_atomic_spin_moment_μB": 0.21}, "measured": ["Measured at an unlisted temperature: a = 18.255 Å, b = 7.564 Å, c = 9.894 Å and β = 117.60° (Zeitschrift für Kristallographie 149, 127, 1979; COD 8103530). The relaxed volume is 1.2% larger. In the measured cell, the relaxed fractional coordinates put every atom within 0.12 Å of its measured place."], "notes_on_the_results": {"notes": ["Relaxed K₃Mo₁₀O₃₀: space group C2/m, 43 atoms in the primitive cell, 14.25 Å³ per atom, 4.22 g/cm³", "Neighbours: K1 has 10 O (4 at 2.88, 2 at 2.95 and 4 at 3.29 Å) [2 more O at 3.75 Å]. K2 has 7 O at 2.68 to 2.94 Å [3 more O at 3.53 to 3.57 Å]. Mo1 has 6 O (2 at 1.70 to 1.71, 2 at 1.95 and 2 at 2.28 to 2.32 Å, the nearest two 106° apart) [MoO₆ octahedron, uneven bonds, angles 73 to 106°]. Mo2 has 6 O (5 at 1.69 to 2.04 and 1 at 2.35 Å) [MoO₆ octahedron, uneven bonds, angles 73 to 111°]. Mo3 has 6 O (1 at 1.69, 4 at 1.89 to 1.97 and 1 at 2.42 Å) [MoO₆ octahedron, uneven bonds, angles 72 to 104°]. O1, O2 and O3 have 2 Mo at 1.87 to 1.90 Å (160 to 180° apart). O4 and O5 have 1 Mo at 1.70 to 1.71 Å and 1 K at 2.68 to 2.95 Å. O6, O7 and O8 have 3 Mo (2 at 1.92 to 1.97 and 1 at 2.28 to 2.35 Å, the nearest two 144 to 161° apart). O9 has 1 Mo at 1.69 Å and 2 K at 2.88 and 2.94 Å. O10 has 1 Mo at 1.69 Å and 2 K at 2.87 and 3.29 Å. O11 has 3 Mo (1 at 1.95, 1 at 2.04 and 1 at 2.42 Å, the nearest two 106° apart) and 1 K at 2.88 Å. The shortest Mo–Mo distance is 3.18 Å and K–Mo 3.93 Å.", "Formation energy: −2.006 eV per atom, from bcc K (space group Im-3m), Mo's fitted energy and O₂'s fitted energy.", "Magnetism: undecided, since the lowest states are too close to rank with confidence. One has opposed spins and no net moment, and the results here are for another, which is ferromagnetic, with a net moment of 1.00 μB per formula unit (μ₀M = 0.019 T). The pairs that O bridges at over 140° are Mo–O–Mo at 3.68 Å (160°) and 3.87 Å (161°). The moments within atomic spheres, whose radii are about 0.4 of each atom's shortest bond and so grow with it, are Mo2 0.21, Mo3 −0.09, O1 0.06, O2 −0.10, O10 −0.04 μB.", "This is the lowest state found from 16 collinear starts. On the structure relaxed from parallel spins, rougher runs with fewer k-points give the states these energies in meV per magnetic atom, by the share of Mo2–Mo2 pairs that are opposed: none at 3.43 Å, all at 5.95 Å and all at 8.15 Å, −5.9; parallel, 0; all at 3.43 Å, all at 5.95 Å and all at 8.15 Å, +13.7; none at 3.43 Å, none at 5.95 Å and all at 8.15 Å, +21. With the full k-points, and relaxed only where that promised a gain, the best other state lies within 0.1 meV per magnetic atom of it. The list leaves out further states, from +23 up. In the list, the states at 0, +13.7 and +21 are metals. The atoms that count as magnetic here are 2/5 of the Mo.", "Occupations of the d shells' natural orbitals, out of 1 for each spin, with U = 2.7 eV on Mo: Mo1, 0.43, 0.42, 0.39, 0.38 × 2 in both spins; Mo2, majority 0.68, 0.42, 0.38 × 2, 0.36 and minority 0.40, 0.36, 0.35 × 2, 0.26; Mo3, majority 0.54, 0.42, 0.37 × 2, 0.36 and minority 0.41, 0.38, 0.37, 0.36, 0.35.", "These electrons may settle in several states, and this is the lowest that a search found in this cell.", "Band gap (r²SCAN+U): none, or under 0.05 eV, as the valence and conduction bands touch or nearly do. They are at most 0.04 eV apart, and the search goes no further. The density of states at the Fermi level, averaged over about 0.1 eV, is under 0.02 per eV per atom. It is a half-metal: the majority spin has a gap of 0.53 eV, with the Fermi level 0.39 eV above the gap's lower edge."]}, "run_times": {"this_calculation": ["The learned potential PET-MAD, first guess at the structure, which DFT may not use (43 atoms): 21 s on 4 vCPUs (AMD EPYC).", "r²SCAN+U single point, 25 runs: from 9 s (43 atoms, 36 k-points, light settings) to 7.7 min (86 atoms, 98 k-points, spin-polarised) on 16 vCPUs, summing to 33 min.", "r²SCAN+U search for the lowest filling of the orbitals, 2 runs (43 atoms, 6 k-points, spin-polarised, light settings): 29 s to 10 min each on 4 vCPUs (AMD EPYC).", "r²SCAN+U relaxation, 3 runs (43 atoms, 72 k-points, spin-polarised): from 2.3 min (6 steps) to 4.4 min (5 steps) on 16 vCPUs, summing to 9.7 min.", "r²SCAN+U single point, 2 runs (43 atoms, 36 k-points, spin-polarised, light settings): 86 s to 2.4 min each on 16 vCPUs.", "r²SCAN+U single point with band energies, 3 runs (43 atoms, 196 k-points, spin-polarised): from 73 s (bands at 32 k-points) to 2.7 min (bands at 92 k-points) on 16 vCPUs, summing to 6.0 min.", "Together these used 15 vCPU-hours."]}}